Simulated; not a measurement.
{"formula": "Ba2SrRhO6", "space_group": "C2/m", "property": "orbital make-up of the electronic states", "method": {"name": "r²SCAN, with Löwdin's projections of the states", "program": "our DFT code", "known_error": "In our tests on 61 crystals, our DFT code and VASP agreed within 0.05 eV on a centre and 1 point on a share nine times in ten, but another choice of orbitals often changes a share by 10 to 60% of itself, and typically moves a centre by 0.1 eV, or by 0.3 for an early metal's d and 0.7 for a metal's p."}, "notes": ["Our DFT code projects the states on free atoms' orbitals, made orthogonal by Löwdin's method, and our own script averages over energy, so counts and shares are approximate.", "A shell's centre is the mean energy of the middle 80% of its filled states, over all its element's atoms, and its marks are the means around their 10% and 90% points. Its count includes its share of the bonds, so a formally empty shell has one too.", "What a shell has below the lowest energy that is counted, as in the 2s bands of N, O and F, is left out, so its count can be short.", "Energies are from the valence-band top, and states are counted down to −12 eV, or −17 for Ba 5p. A shell may have gaps between its marks, so its centre is a mean and needn't be a level. Weight in a distant band can pull a mark far out, and the centre too.", "The shares of the highest filled and the lowest empty state are means over any states that are degenerate with them. Those within 0.3 eV can differ, since a flatter band nearby can outweigh that state.", "The rest of the states lies in shells that aren't named, such as most elements' outer s, or in no orbital, as between the atoms. Most metals' empty p shells aren't projected on, so their neighbours' counts and shares take in part of that weight.", "The empty d shells of Ba and Sr are projected on for the shares, and not for the counts.", "The d shells of Ba and Sr are wide enough to take in part of the neighbours' states, so their weight in the filled states can be too high.", "These states are calculated without spin–orbit coupling, which would split Ba 5p.", "The remaining notes are on the crystal's structure and ground state.", "r²SCAN can choose the wrong magnetic order, or give one to a crystal that really has none."], "caution": "The crystal's structure or ground state is in some doubt; see the notes after the results.", "structure": {"cell": {"a": 10.387, "b": 5.984, "c": 6.109, "beta": 125.04}, "sites": [["Ba", "4i", 0.2468, 0, 0.7417], ["Sr", "2a", 0, 0, 0], ["Rh", "2d", 0, 0.5, 0.5], ["O", "4i", 0.2793, 0, 0.2175], ["O", "8j", 0.0343, 0.2732, 0.3149]], "relaxed_in": "r²SCAN", "starting_structure": "a calculated one from the Alexandria database"}, "values": {"filled_shells": {"Ba 5p": {"electrons_per_atom": 5.9, "centre_eV": -10.84, "lower_mark_eV": -11.0, "upper_mark_eV": -10.5}, "Rh 4d": {"electrons_per_atom": 6.4, "centre_eV": -4.63, "lower_mark_eV": -5.5, "upper_mark_eV": -1.1}, "O 2p": {"electrons_per_atom": 5.1, "centre_eV": -1.68, "lower_mark_eV": -4.6, "upper_mark_eV": -0.3}}, "shares_within_0.3_eV_of_the_valence_band_top_percent": {"O 2p": 84, "Rh 4d": 10, "Ba 5d": 3, "Sr 4d": 1, "the rest": 3}, "shares_within_0.3_eV_of_the_conduction_band_bottom_percent": {"Rh 4d": 46, "O 2p": 43, "Ba 5d": 5, "Sr 4d": 3, "the rest": 3}, "shares_of_the_highest_filled_state_percent": {"O 2p": 92, "Rh 4d": 4, "Ba 5d": 2, "the rest": 2}, "shares_of_the_lowest_empty_state_percent": {"Rh 4d": 48, "O 2p": 35, "Sr 4d": 8, "Ba 5d": 5, "the rest": 4}}, "ground_state": {"method": "r²SCAN", "program": "our DFT code", "energy_above_hull_meV_per_atom": 0, "magnetic_order": "antiferromagnetic"}, "notes_on_the_results": {"notes": ["The highest energy at which Ba 5p holds most of the states is −10.65 eV, and the next band begins 4.95 eV above that.", "The remaining notes are on the crystal's structure and ground state.", "The crystal's relaxation began in space group P2_1/c with 20 atoms in the primitive cell, and ended within 0.03 Å of the higher symmetry of space group C2/m.", "In its magnetic order, a distortion shifts atoms by up to 0.01 Å, which is averaged out in the structure that is given.", "Without a U, the gap in r²SCAN of a compound with moments on an open d shell can be several times too narrow.", "The ground state leaves out spin–orbit coupling, which is strong on Rh, and can change or remove the moments, and with them the order and any gap."]}, "run_times": {"this_property": ["Our DFT code, r²SCAN single point with density of states, 2 runs (40 atoms, 4×4×4 k-mesh, 7×7×7 k-mesh for the density of states, spin-polarised): 4.3 to 4.5 min each on 16 vCPUs (AMD EPYC).", "Of these, the runs added for the analysis of the shells (methods run: r²SCAN) used 69 vCPU-minutes.", "Of these, the runs added for the analysis of the band edges (methods run: r²SCAN) used 71 vCPU-minutes.", "A calculation may also rest on runs that weren't added for it."]}}